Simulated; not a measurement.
{"formula": "La3TiO6", "space_group": "Cmc2_1", "property": "dielectric response", "method": {"name": "r²SCAN+U (U = 1.4 eV on Ti) finite displacements for the vibrations and the Born charges, by forces and Berry phases, and HSE06 perturbation theory for the electronic permittivity, at 0 K, in its magnetic order", "program": "dft", "known_error": "In our tests of this method on magnetic insulators in which HSE06 gave a value, most of them with a U, the electronic permittivity was typically 5% from the measured one (12 crystals, whose mean errors reached 10%), and the static one typically 7% (15, many measured at room temperature, whose mean errors reached 21%)."}, "notes": ["Perturbation theory here doesn't take r²SCAN with spin, so the electronic permittivity is HSE06's, on the same structure.", "The indices and the reflectance, at normal incidence, hold well below the gap and above the vibrations, and the polarisability is by Clausius and Mossotti's relation. A single permittivity is a mean over directions, and the single index and the reflectance follow from the mean electronic permittivity. The principal indices are listed lowest first, and the birefringence is their spread.", "Tensors have x along a and y in the plane of a and b, and a Born tensor is that of the atom at its site's listed position, with a row for each direction of the field. An element's sites are numbered in the structure's order.", "The listed frequencies are harmonic, at Γ and transverse, with each degenerate set given once, and a negative one is imaginary. Stability away from Γ wasn't calculated.", "The remaining notes are on the crystal's structure and ground state.", "r²SCAN+U can choose the wrong magnetic order, or give one to a crystal that really has none.", "A U can give moments to a compound with one d electron that really has none, as it does the metal SrVO₃, and VO₂, whose ions really pair."], "caution": "Some of these results are doubtful; see the notes after them.", "structure": {"cell": {"a": 9.491, "b": 11.822, "c": 5.757}, "sites": [["La", "4a", 0, 0.1045, 0], ["La", "8b", 0.1947, 0.3925, 0.0385], ["Ti", "4a", 0, 0.308, 0.5735], ["O", "4a", 0, 0.2818, 0.2435], ["O", "4a", 0, 0.4488, 0.7486], ["O", "8b", 0.1579, 0.2435, 0.7395], ["O", "8b", 0.1586, 0.0115, 0.2719]], "relaxed_in": "r²SCAN+U (U = 1.4 eV on Ti)", "starting_structure": "a calculated one from the Alexandria database"}, "values": {"static_permittivity": null, "electronic_permittivity": 4.21, "ionic_permittivity": null, "refractive_index": 2.05, "principal_refractive_indices": [2.004, 2.072, 2.078], "birefringence": 0.075, "reflectance_below_the_gap": 0.119, "electronic_polarisability_Å3_per_formula_unit": 19.9, "static_permittivity_tensor": null, "electronic_permittivity_tensor": [[4.01, 0, 0], [0, 4.29, 0], [0, 0, 4.32]], "born_charges_e": [{"site": "La1", "mean": 4.17, "tensor": [[3.81, 0, 0], [0, 4.36, -0.53], [0, -0.08, 4.33]]}, {"site": "La2", "mean": 4.22, "tensor": [[4.3, 0.44, 0.59], [0.34, 4.13, -0.39], [-0.09, 0.22, 4.24]]}, {"site": "Ti", "mean": 3.59, "tensor": [[3.31, 0, 0], [0, 3.17, -0.35], [0, 0.25, 4.31]]}, {"site": "O1", "mean": -2.64, "tensor": [[-2.27, 0, 0], [0, -1.92, 0.09], [0, -0.61, -3.73]]}, {"site": "O2", "mean": -2.56, "tensor": [[-2.31, 0, 0], [0, -3.15, -0.69], [0, -0.25, -2.21]]}, {"site": "O3", "mean": -2.75, "tensor": [[-2.77, 0.6, -0.17], [1.05, -2.75, 0.24], [-0.32, -0.15, -2.72]]}, {"site": "O4", "mean": -2.76, "tensor": [[-2.8, -0.13, -0.14], [-0.03, -2.61, -0.13], [-0.24, -0.16, -2.87]]}], "infrared_active_frequencies_cm-1": [-63, 64, 97, 104, 107, 121, 127, 145, 145, 149, 162, 164, 172, 177, 186, 200, 205, 222, 233, 240, 249, 265, 268, 274, 275, 275, 288, 290, 325, 331, 347, 360, 381, 382, 414, 465, 470, 487, 492, 506, 520, 565, 583, 611], "permittivity_that_each_adds": null, "other_optical_frequencies_cm-1": [-29, 96, 116, 140, 160, 188, 243, 271, 292, 303, 348, 413, 519], "highest_polar_longitudinal_frequency_cm-1": 665}, "ground_state": {"method": "r²SCAN+U", "program": "dft", "energy_above_hull_meV_per_atom": 75, "magnetic_order": "ferromagnetic", "kind_of_order_is_decided_in_this_method": false}, "notes_on_the_results": {"notes": ["The static permittivity is too unsure to count as a result. A vibration at Γ is imaginary, at 63i cm⁻¹, so in r²SCAN+U the crystal would distort, unless zero-point motion or heat holds it. The ions' response holds only at a minimum. Moving the atoms along the vibration at 63i cm⁻¹ would lower the space group to Cc. From the electrons and the real vibrations alone, the static permittivity would be 25.4 along a, 24.1 along b and 30.0 along c, with a mean of 26.5.", "The lowest optical vibration's kinetic energy is 63% La, 25% Ti and 12% O, and the highest one's 96% O.", "By site, the lowest vibration's kinetic energy is 62% La2 and 25% Ti.", "Where the gap without exact exchange is narrow or closed, as it is here, HSE06's electronic permittivity can be far off.", "For comparison, the crystal was relaxed again and calculated wholly in PBEsol, with a U of 4 eV on Ti. Its volume there is 2.2% smaller. That gives a mean electronic permittivity of 4.64 and a static one of 18.9, with the lowest vibration at 68 cm⁻¹. That relaxation, and any run in PBEsol with phonons or Berry phases, count in this record's times, but not in its values.", "The remaining notes are on the crystal's structure and ground state.", "The magnetic order is undecided, since the lowest states are too close to rank with confidence.", "The gap depends on the order: in r²SCAN+U and on the same k-points, another state, with opposed spins and no net moment, has a gap that is 0.06 eV wider."]}, "run_times": {"this_property": ["r²SCAN+U finite-difference Γ-point phonons with their ground state (20 atoms, 80 k-points, spin-polarised): 31 min on 16 vCPUs (AMD EPYC).", "r²SCAN+U single point with Berry-phase polarisation, 35 runs (20 atoms, 175 k-points, spin-polarised): 2.1 to 6.6 min each on 16 vCPUs (AMD EPYC), summing to 2.4 h.", "HSE06 single point (20 atoms, 32 k-points, spin-polarised): 7.3 min on 16 vCPUs (AMD EPYC).", "HSE06 DFPT permittivity and Born charges with their ground state (20 atoms, 32 k-points, spin-polarised): 37 min on 32 vCPUs (AMD EPYC).", "PBEsol+U single point, 4 runs (20 atoms, spin-polarised): from 8 s (16 k-points, light settings) to 29 s (32 k-points) on 4 vCPUs, summing to 62 s.", "PBEsol+U single point (20 atoms, 120 k-points, spin-polarised): 34 s on 16 vCPUs (Intel Xeon).", "PBEsol+U search for the lowest filling of the orbitals, 2 runs (20 atoms, 8 k-points, spin-polarised, light settings): 7 to 80 s each on 4 vCPUs.", "PBEsol+U relaxation (20 atoms, 32 k-points, spin-polarised, 8 steps): 72 s on 4 vCPUs (Intel Xeon 6975P-C).", "PBEsol+U single point with band energies, 2 runs (20 atoms, 120 k-points, spin-polarised): 42 s (bands at 4 k-points) and 11 min (bands at 55 k-points) on 4 vCPUs (AMD EPYC).", "PBEsol+U DFPT Γ-point phonons, permittivity and Born charges with their ground state (20 atoms, 54 k-points, 96-point k-mesh for the field's response in a reduced basis, spin-polarised): 32 min on 16 vCPUs (AMD EPYC).", "Together these used 78 vCPU-hours."]}}